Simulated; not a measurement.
{"formula": "Cs3Na2LaF9", "space_group": "P-3m1", "property": "magnetic ordering temperature, exchange couplings and magnons", "method": {"name": "r²SCAN linear response, with a classical Monte Carlo", "program": "The DFT code and UppASD 6.0.2"}, "notes": ["These values belong to the calculated collinear order, which may well not be the real one, and another order would have others.", "The spins are turned slightly, with all the electrons free to relax, and the energy is mapped on E = −Σ J e·e over pairs of unit vectors, so a positive J favours parallel spins.", "The Curie–Weiss temperature is much rougher than an ordering temperature, and can have the wrong sign where couplings compete.", "A coupling's neighbours are the number of such pairs that an atom of its first site has, on average.", "An element's sites are numbered as they come in the structure.", "The remaining notes are on the crystal's structure and ground state.", "r²SCAN can give a metal moments that are too large, or that the real one lacks, and can choose the wrong order."], "caution": "Some of these results are doubtful; see the notes after them.", "values": {"curie_temperature_K": 63, "mean_field_temperature_K": 120, "curie_weiss_temperature_K": 120, "model_keeps_the_order": true, "magnon_bandwidth_meV": 480, "spin_wave_stiffness_meV_Å2": 153, "exchange_stiffness_pJ_per_m": 0.21, "mean_spins_with_what_they_induce_μB": {"F1": 0.33}, "chief_couplings": [{"pair": "F1–F1", "distance_Å": 3.22, "neighbours": 1.33, "J_meV": 18.1}, {"pair": "F1–F1", "distance_Å": 3.22, "neighbours": 2.67, "J_meV": 1.2}, {"pair": "F1–F1", "distance_Å": 5.57, "neighbours": 4, "J_meV": -0.09}, {"pair": "F1–F1", "distance_Å": 6.43, "neighbours": 0.667, "J_meV": 5.0}, {"pair": "F1–F1", "distance_Å": 6.43, "neighbours": 5.33, "J_meV": 0.2}, {"pair": "F1–F1", "distance_Å": 10.34, "neighbours": 1.33, "J_meV": 0.04}, {"pair": "F1–F1", "distance_Å": 10.34, "neighbours": 10.7, "J_meV": 0.0}]}, "structure": {"cell": {"a": 6.43, "c": 8.1}, "sites": [["Cs", "1a", 0, 0, 0], ["Cs", "2d", "1/3", "2/3", 0.3084], ["Na", "2d", "1/3", "2/3", 0.8271], ["La", "1b", 0, 0, 0.5], ["F", "3e", 0.5, 0, 0], ["F", "6i", 0.1665, 0.8335, 0.6707]], "relaxed_in": "r²SCAN", "starting_structure": "a calculated one from the Alexandria database"}, "ground_state": {"method": "r²SCAN", "program": "dft", "energy_above_hull_meV_per_atom": 55, "magnetic_order": "ferromagnetic", "kind_of_order_is_decided_in_this_method": false}, "notes_on_the_results": {"notes": ["No d or f shell in it has a moment of over 0.25 μB, so the model takes the atoms with the largest moments for its spins. Such moments needn't act as rigid spins, so its temperatures may be far off.", "An oxide or a halide without a gap is often a false metal, whose couplings can be far from the real crystal's.", "In this calculation it is a metal.", "All of one atom's couplings add up to: F1 +31.1 meV. The model fades them out between 12 and 24 Å, and each sum is of the faded ones, though the chief couplings are given whole. Pairs that the crystal's symmetry relates have different couplings in this order, which no Heisenberg model on a rigid lattice would give. One cause may be that the order strains the cell, so that the pairs' lengths differ from those listed by up to 0.08 Å. The couplings are therefore averaged for all but the magnons, and then add up to: F1 +31.1 meV.", "In the model this order is stable against every small turn, so no spiral, canting or other order lies lower.", "In one direction its order has next to no stiffness, since its layers or chains are hardly coupled or since couplings cancel, and a lone layer or chain of such spins never quite orders. So the Monte Carlo's figure is only an estimate: the temperature at which the order spreads across the finite sample that was simulated, or across one of its layers. Whether and where the real crystal orders would depend on its anisotropy and on quantum fluctuations, which are left out.", "The magnons are from linear spin-wave theory without anisotropy. Their stiffness is the geometric mean of three principal values that run from 26 to 1100 meV Å². The higher magnons would be broadened by the electrons' spin flips. The model holds these small moments at a fixed size, so its magnons may be far off.", "The response is on a k-mesh of 189 points, with a smearing of 0.1 eV.", "Moments this small change their size as they turn, which the model leaves out, so the temperatures may be wrong by a factor of two or more.", "A metal's distant couplings converge slowly. In our test on 142 metals of up to 16 atoms, by the force theorem, a k-mesh 1.5 times as fine, with the couplings faded out by 36 Å, changed the mean-field temperature by a median 1%. It changed those stiffnesses and magnon speeds that we would give as values by a median 3%, and one in ten by over 14%, and it reversed the order's stability against small turns in 9 of the metals.", "The remaining notes are on the crystal's structure and ground state.", "The magnetic order is undecided, since the lowest states are too close to rank with confidence.", "A distortion to a lower symmetry strains the crystal by up to 1.3% and shifts atoms by up to 0.03 Å, which is averaged out in the structure that is given.", "The ground state's Fermi level lies about 0.2 eV below a gap of about 7.3 eV, with 1 hole between them for every 15 atoms. The crystal's carriers and moments are those of holes in its anions' p bands. A functional without exact exchange spreads such holes too far, and so can a hybrid on the same symmetric structure. A real crystal would probably trap them, on single anions or in bonds between two, and not be a magnetic metal."]}, "run_times": {"this_property": ["r²SCAN single point (30 atoms, 36 k-points, spin-polarised, light settings): 26 s on 16 vCPUs (Intel Xeon).", "r²SCAN single point with exchange couplings (30 atoms, 189 k-points, spin-polarised): 23 min on 60 vCPUs (Intel Xeon).", "UppASD, classical Heisenberg Monte Carlo temperature scan with the model's ground state and spin waves (6 spins and 1,774 couplings per cell, supercells of some thousands of spins): 3.6 min on 2 vCPUs (AMD EPYC).", "Together these used 23 vCPU-hours."]}}